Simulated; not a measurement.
{"formula": "Ba3Ga2Sb4", "space_group": "C2/c", "property": "Bader charges", "method": {"name": "r²SCAN+rVV10, with Bader's analysis of the density", "program": "our DFT code", "known_error": "In our tests on over 100 crystals, our DFT code's and VASP's mean charges of an element differed by 0.01 e in the median, and by about 0.3 e at most, in perchlorates, where our DFT code's match a calculation with all the electrons."}, "notes": ["Sites are numbered by element in the order of the structure's list, and are given only where an element's atoms differ by 0.05 e or more.", "A Bader charge is not an oxidation state: in a salt it's usually smaller, and in an alloy it also counts how the atoms share the space.", "Our own script averages the atoms' charges, and gives any maximum of the density on a bond between two like atoms of a non-metal or metalloid to those atoms.", "The values leave out spin–orbit coupling.", "The remaining notes are on the crystal's structure and ground state.", "Without spin–orbit coupling, a narrow gap in r²SCAN+rVV10 of a compound of Sb, Te, Hg or Tl can be too wide as well as too narrow.", "With spin–orbit coupling a gap in r²SCAN+rVV10 is usually too narrow, so it needn't be nearer the real one than the gap without."], "structure": {"cell": {"a": 14.946, "b": 11.566, "c": 7.437, "beta": 90.32}, "sites": [["Ba", "4e", 0, 0.1029, 0.25], ["Ba", "8f", 0.1244, 0.3757, 0.5369], ["Ga", "8f", 0.2038, 0.1178, 0.9278], ["Sb", "8f", 0.1209, 0.321, 0.0238], ["Sb", "8f", 0.1577, 0.0838, 0.5837]], "relaxed_in": "r²SCAN+rVV10", "starting_structure": "a calculated one from the Alexandria database"}, "values": {"mean_charges_e": {"Ba": 1.32, "Ga": 0.31, "Sb": -1.14}, "charges_of_unlike_sites_e": {"Sb1": -1.2, "Sb2": -1.08}, "mean_basin_volumes_Å3": {"Ba": 30.6, "Ga": 20.9, "Sb": 46.9}}, "ground_state": {"method": "r²SCAN+rVV10", "program": "our DFT code", "energy_above_hull_meV_per_atom": 46, "magnetic_order": "none"}, "run_times": {"this_property": ["Our DFT code, r²SCAN+rVV10 single point with Bader charges (18 atoms, 72 k-points): 29 s on 16 vCPUs (AMD EPYC)."]}}